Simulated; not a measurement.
{"formula": "Zn3Al", "space_group": "C2/m", "property": "orbital make-up of the electronic states", "method": {"name": "r²SCAN, with Löwdin's projections of the states", "program": "our DFT code", "known_error": "In our tests on 61 crystals, our DFT code and VASP agreed within 0.05 eV on a centre and 1 point on a share nine times in ten, but another choice of orbitals often changes a share by 10 to 60% of itself, and typically moves a centre by 0.1 eV, or by 0.3 for an early metal's d and 0.7 for a metal's p."}, "notes": ["Our DFT code projects the states on free atoms' orbitals, made orthogonal by Löwdin's method, and our own script averages over energy, so counts and shares are approximate.", "A shell's centre is the mean energy of the middle 80% of its filled states, over all its element's atoms, and its marks are the means around their 10% and 90% points. Its count includes its share of the bonds, so a formally empty shell has one too.", "In our tests against measurement (in arXiv:1505.05245 and arXiv:2007.11150), r²SCAN put the d states of Zn and Cd 1.6 to 3.2 eV too high.", "Energies are from the Fermi level, and states are counted down to −17 eV. A shell may have gaps between its marks, so its centre is a mean and needn't be a level. Weight in a distant band can pull a mark far out, and the centre too.", "Densities of states are of both spins, and are converged to about 5%, except beside narrow peaks and in dips. Those at the Fermi level are averaged over about 0.1 eV, so beside a steep edge they take in its tail."], "caution": "Some of these results are doubtful; see the notes after them.", "structure": {"cell": {"a": 8.865, "b": 2.882, "c": 4.718, "beta": 98.77}, "sites": [["Zn", "2a", 0, 0, 0], ["Zn", "4i", 0.2497, 0, 0.7516], ["Al", "2d", 0, 0.5, 0.5]], "relaxed_in": "r²SCAN", "starting_structure": "a calculated one from the Alexandria database"}, "values": {"filled_shells": {"Zn 3d": {"electrons_per_atom": 10.0, "centre_eV": -7.92, "lower_mark_eV": -8.5, "upper_mark_eV": -7.4}, "Al 3p": {"electrons_per_atom": 3.1, "centre_eV": -4.4, "lower_mark_eV": -8.7, "upper_mark_eV": -0.9}}, "states_at_the_fermi_level_per_eV_per_atom": 0.28, "mean_states_per_eV_per_atom_in_ranges_from_the_fermi_level": {"−1.5 to 0 eV": 0.3, "−0.3 to 0 eV": 0.28, "0 to 0.3 eV": 0.27, "0 to 1.5 eV": 0.28}, "shares_at_the_fermi_level_percent": {"Al 3p": 27, "Zn 3d": 3, "the rest": 71}, "states_at_the_fermi_level_per_eV_per_atom_of_its_element": {"Zn 3d": 0.01, "Al 3p": 0.29}}, "ground_state": {"method": "r²SCAN", "program": "our DFT code", "energy_above_hull_meV_per_atom": 36, "magnetic_order": "none"}, "notes_on_the_results": {"notes": ["Within 1.5 eV of the Fermi level the density of states, per eV and atom and averaged over about 0.1 eV, is highest (0.31) at −1.25 eV. Within 1.5 eV of the Fermi level it is lowest (0.27) at +0.35 eV.", "The rest of the states lies in shells that aren't named, such as most elements' outer s, or in no orbital, as between the atoms. At the Fermi level it is so large that the named shells are a poor description. Most metals' empty p shells aren't projected on, so their neighbours' counts and shares take in part of that weight."]}, "run_times": {"this_property": ["Our DFT code, r²SCAN single point with density of states (4 atoms, 1,352 k-points, 8,064-point k-mesh for the density of states): 18 s on 16 vCPUs (AMD EPYC)."]}}